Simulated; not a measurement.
{"series": "A molecule breaks one of a surface atom's bonds (the proton's relay: none; the surface: α-cristobalite SiO₂(101) with 4.9 single silanols per nm²; the site: 1; the bond: to CH₃; the atom's end groups: (CH₃); the atom's bonds to the solid: 3)", "what_changes": "the etchant", "about": "These values are gathered from the members' own records, and the series may have further members that aren't given here. A pair of members is compared in the methods that have both. The methods disagree on it if two put it in opposite orders, each by more than any stated margin, and it's otherwise too close to tell if one is within that margin. Signs are counted likewise. A percentage is null where the mean size is within the margin. Agreement between methods doesn't show that they're right.", "quantities": [{"quantity": "the barrier from the lowest earlier minimum on the surface to the saddle, in eV", "methods_and_checks": ["Plane-wave PAW DFT on slabs in VASP 6.6.1, with no zero-point terms. A learned potential proposed the structures, r²SCAN+rVV10 converged them, and any other method is a single point on those. Where 17 saddles from the same search were set against experiments, mostly for small molecules on silicon and metals, r²SCAN+rVV10's energy from the gas was off by 0.38 eV on average (70% of their mean size), and too low in 16. Against seven measured activation energies of eliminations from silanes, halodisilanes and germanes in the gas, r²SCAN+rVV10 with zero-point terms was off by 0.18 eV on average (8%), and missed our mark on the changes between like reactions (0.28 eV off, or about 100% of their mean size). On those molecules ωB97M-V (7%) and CCSD(T) (5%) met our marks. The highest step of one atom's removal didn't predict the measured activation energies of eight whole etches of Si and SiO₂, and missed our mark. Three of those, all by halogens or their atoms, had a stage for which no path to a stable product was found, and the other five were off by 0.8 eV on average (about 80%). These checks, and any counts of repeated searches, are from calculations in our DFT code, another code. The quickest 26 of 28 steps that were searched afresh in both codes had the same sort of outcome, though in one a search found only a part of the path. Their r²SCAN+rVV10 barriers and other energies differed by a mean 0.018 eV (under 2%), and by at most 0.05 eV but for two reaction energies (0.13 and 0.28 eV), whose searches probably found different products. The other 2 weren't compared. RPBE has no dispersion term, so can put a state that dispersion binds, as it does a large adsorbed molecule, far too high. The methods' agreement is therefore also counted without it. A value “on a cluster” is a hybrid's on the slab, corrected to the named method on a cluster that is cut from it, and so isn't independent of that hybrid's."], "members": [{"member": "HCl", "r²SCAN+rVV10": 2.02, "CCSD(T) on a cluster": 2.32, "HSE06-D3(BJ)": 2.11, "rev-vdW-DF2": 2.01, "RPBE": 2.21, "ωB97M-V on a cluster": 2.19}, {"member": "HF", "r²SCAN+rVV10": 2.1, "CCSD(T) on a cluster": 2.42, "HSE06-D3(BJ)": 2.23, "rev-vdW-DF2": 2.06, "RPBE": 2.18, "ωB97M-V on a cluster": 2.28}, {"member": "H₂O", "r²SCAN+rVV10": 2.3, "CCSD(T) on a cluster": 2.62, "HSE06-D3(BJ)": 2.44, "rev-vdW-DF2": 2.23, "RPBE": 2.48, "ωB97M-V on a cluster": 2.49}], "agreement": {"margin": 0.03, "all methods but CCSD(T) on a cluster and RPBE and ωB97M-V on a cluster": {"on_each_member's_sign": {"agree": 3, "disagree": 0}, "on_each_pair's_order": {"agree": 3, "disagree": 0}}, "all methods": {"on_each_member's_sign": {"agree": 3, "disagree": 0}, "on_each_pair's_order": {"agree": 2, "disagree": 0, "too_close_to_tell": 1}}, "HSE06-D3(BJ) against r²SCAN+rVV10": {"on_each_member's_sign": {"agree": 3, "disagree": 0}, "on_each_pair's_order": {"agree": 3, "disagree": 0}, "mean_difference": 0.12, "mean_absolute_difference_as_percent_of_the_mean_size": 5.6, "mean_absolute_difference_in_changes_between_members_as_percent_of_their_mean_size": 17.9}, "rev-vdW-DF2 against r²SCAN+rVV10": {"on_each_member's_sign": {"agree": 3, "disagree": 0}, "on_each_pair's_order": {"agree": 3, "disagree": 0}, "mean_difference": -0.04, "mean_absolute_difference_as_percent_of_the_mean_size": 1.9, "mean_absolute_difference_in_changes_between_members_as_percent_of_their_mean_size": 21.4}, "CCSD(T) on a cluster against r²SCAN+rVV10": {"on_each_member's_sign": {"agree": 3, "disagree": 0}, "on_each_pair's_order": {"agree": 3, "disagree": 0}, "mean_difference": 0.313, "mean_absolute_difference_as_percent_of_the_mean_size": 14.6, "mean_absolute_difference_in_changes_between_members_as_percent_of_their_mean_size": 7.1}, "RPBE against r²SCAN+rVV10": {"on_each_member's_sign": {"agree": 3, "disagree": 0}, "on_each_pair's_order": {"agree": 2, "disagree": 0, "too_close_to_tell": 1}, "mean_difference": 0.15, "mean_absolute_difference_as_percent_of_the_mean_size": 7.0, "mean_absolute_difference_in_changes_between_members_as_percent_of_their_mean_size": 39.3}, "ωB97M-V on a cluster against r²SCAN+rVV10": {"on_each_member's_sign": {"agree": 3, "disagree": 0}, "on_each_pair's_order": {"agree": 3, "disagree": 0}, "mean_difference": 0.18, "mean_absolute_difference_as_percent_of_the_mean_size": 8.4, "mean_absolute_difference_in_changes_between_members_as_percent_of_their_mean_size": 7.1}}}, {"quantity": "the largest rise on the whole way from the reactants to the products, any desorption included, in eV", "methods_and_checks": ["Plane-wave PAW DFT on slabs in VASP 6.6.1, with no zero-point terms. A learned potential proposed the structures, r²SCAN+rVV10 converged them, and any other method is a single point on those. Where 17 saddles from the same search were set against experiments, mostly for small molecules on silicon and metals, r²SCAN+rVV10's energy from the gas was off by 0.38 eV on average (70% of their mean size), and too low in 16. Against seven measured activation energies of eliminations from silanes, halodisilanes and germanes in the gas, r²SCAN+rVV10 with zero-point terms was off by 0.18 eV on average (8%), and missed our mark on the changes between like reactions (0.28 eV off, or about 100% of their mean size). On those molecules ωB97M-V (7%) and CCSD(T) (5%) met our marks. The highest step of one atom's removal didn't predict the measured activation energies of eight whole etches of Si and SiO₂, and missed our mark. Three of those, all by halogens or their atoms, had a stage for which no path to a stable product was found, and the other five were off by 0.8 eV on average (about 80%). These checks, and any counts of repeated searches, are from calculations in our DFT code, another code. The quickest 26 of 28 steps that were searched afresh in both codes had the same sort of outcome, though in one a search found only a part of the path. Their r²SCAN+rVV10 barriers and other energies differed by a mean 0.018 eV (under 2%), and by at most 0.05 eV but for two reaction energies (0.13 and 0.28 eV), whose searches probably found different products. The other 2 weren't compared. RPBE has no dispersion term, so can put a state that dispersion binds, as it does a large adsorbed molecule, far too high. The methods' agreement is therefore also counted without it. A value “on a cluster” is a hybrid's on the slab, corrected to the named method on a cluster that is cut from it, and so isn't independent of that hybrid's."], "members": [{"member": "HCl", "r²SCAN+rVV10": 2.02, "CCSD(T) on a cluster": 2.32, "HSE06-D3(BJ)": 2.11, "rev-vdW-DF2": 2.01, "RPBE": 2.21, "ωB97M-V on a cluster": 2.19}, {"member": "HF", "r²SCAN+rVV10": 2.1, "CCSD(T) on a cluster": 2.42, "HSE06-D3(BJ)": 2.23, "rev-vdW-DF2": 2.06, "RPBE": 2.18, "ωB97M-V on a cluster": 2.28}, {"member": "H₂O", "r²SCAN+rVV10": 2.3, "CCSD(T) on a cluster": 2.62, "HSE06-D3(BJ)": 2.44, "rev-vdW-DF2": 2.23, "RPBE": 2.48, "ωB97M-V on a cluster": 2.49}], "agreement": {"margin": 0.03, "all methods but CCSD(T) on a cluster and RPBE and ωB97M-V on a cluster": {"on_each_member's_sign": {"agree": 3, "disagree": 0}, "on_each_pair's_order": {"agree": 3, "disagree": 0}}, "all methods": {"on_each_member's_sign": {"agree": 3, "disagree": 0}, "on_each_pair's_order": {"agree": 2, "disagree": 0, "too_close_to_tell": 1}}, "HSE06-D3(BJ) against r²SCAN+rVV10": {"on_each_member's_sign": {"agree": 3, "disagree": 0}, "on_each_pair's_order": {"agree": 3, "disagree": 0}, "mean_difference": 0.12, "mean_absolute_difference_as_percent_of_the_mean_size": 5.6, "mean_absolute_difference_in_changes_between_members_as_percent_of_their_mean_size": 17.9}, "rev-vdW-DF2 against r²SCAN+rVV10": {"on_each_member's_sign": {"agree": 3, "disagree": 0}, "on_each_pair's_order": {"agree": 3, "disagree": 0}, "mean_difference": -0.04, "mean_absolute_difference_as_percent_of_the_mean_size": 1.9, "mean_absolute_difference_in_changes_between_members_as_percent_of_their_mean_size": 21.4}, "CCSD(T) on a cluster against r²SCAN+rVV10": {"on_each_member's_sign": {"agree": 3, "disagree": 0}, "on_each_pair's_order": {"agree": 3, "disagree": 0}, "mean_difference": 0.313, "mean_absolute_difference_as_percent_of_the_mean_size": 14.6, "mean_absolute_difference_in_changes_between_members_as_percent_of_their_mean_size": 7.1}, "RPBE against r²SCAN+rVV10": {"on_each_member's_sign": {"agree": 3, "disagree": 0}, "on_each_pair's_order": {"agree": 2, "disagree": 0, "too_close_to_tell": 1}, "mean_difference": 0.15, "mean_absolute_difference_as_percent_of_the_mean_size": 7.0, "mean_absolute_difference_in_changes_between_members_as_percent_of_their_mean_size": 39.3}, "ωB97M-V on a cluster against r²SCAN+rVV10": {"on_each_member's_sign": {"agree": 3, "disagree": 0}, "on_each_pair's_order": {"agree": 3, "disagree": 0}, "mean_difference": 0.18, "mean_absolute_difference_as_percent_of_the_mean_size": 8.4, "mean_absolute_difference_in_changes_between_members_as_percent_of_their_mean_size": 7.1}}}, {"quantity": "the saddle's energy from the gas, in eV", "methods_and_checks": ["Plane-wave PAW DFT on slabs in VASP 6.6.1, with no zero-point terms. A learned potential proposed the structures, r²SCAN+rVV10 converged them, and any other method is a single point on those. Where 17 saddles from the same search were set against experiments, mostly for small molecules on silicon and metals, r²SCAN+rVV10's energy from the gas was off by 0.38 eV on average (70% of their mean size), and too low in 16. Against seven measured activation energies of eliminations from silanes, halodisilanes and germanes in the gas, r²SCAN+rVV10 with zero-point terms was off by 0.18 eV on average (8%), and missed our mark on the changes between like reactions (0.28 eV off, or about 100% of their mean size). On those molecules ωB97M-V (7%) and CCSD(T) (5%) met our marks. The highest step of one atom's removal didn't predict the measured activation energies of eight whole etches of Si and SiO₂, and missed our mark. Three of those, all by halogens or their atoms, had a stage for which no path to a stable product was found, and the other five were off by 0.8 eV on average (about 80%). These checks, and any counts of repeated searches, are from calculations in our DFT code, another code. The quickest 26 of 28 steps that were searched afresh in both codes had the same sort of outcome, though in one a search found only a part of the path. Their r²SCAN+rVV10 barriers and other energies differed by a mean 0.018 eV (under 2%), and by at most 0.05 eV but for two reaction energies (0.13 and 0.28 eV), whose searches probably found different products. The other 2 weren't compared. RPBE has no dispersion term, so can put a state that dispersion binds, as it does a large adsorbed molecule, far too high. The methods' agreement is therefore also counted without it. A value “on a cluster” is a hybrid's on the slab, corrected to the named method on a cluster that is cut from it, and so isn't independent of that hybrid's."], "members": [{"member": "HCl", "r²SCAN+rVV10": 1.54, "CCSD(T) on a cluster": 1.87, "HSE06-D3(BJ)": 1.64, "rev-vdW-DF2": 1.57, "RPBE": 2.1, "ωB97M-V on a cluster": 1.73}, {"member": "HF", "r²SCAN+rVV10": 1.47, "CCSD(T) on a cluster": 1.84, "HSE06-D3(BJ)": 1.65, "rev-vdW-DF2": 1.49, "RPBE": 1.88, "ωB97M-V on a cluster": 1.69}, {"member": "H₂O", "r²SCAN+rVV10": 1.58, "CCSD(T) on a cluster": 1.91, "HSE06-D3(BJ)": 1.73, "rev-vdW-DF2": 1.57, "RPBE": 2.1, "ωB97M-V on a cluster": 1.79}], "agreement": {"margin": 0.03, "all methods but CCSD(T) on a cluster and RPBE and ωB97M-V on a cluster": {"on_each_member's_sign": {"agree": 3, "disagree": 0}, "on_each_pair's_order": {"agree": 1, "disagree": 0, "too_close_to_tell": 2}}, "all methods": {"on_each_member's_sign": {"agree": 3, "disagree": 0}, "on_each_pair's_order": {"agree": 1, "disagree": 0, "too_close_to_tell": 2}}, "HSE06-D3(BJ) against r²SCAN+rVV10": {"on_each_member's_sign": {"agree": 3, "disagree": 0}, "on_each_pair's_order": {"agree": 2, "disagree": 0, "too_close_to_tell": 1}, "mean_difference": 0.143, "mean_absolute_difference_as_percent_of_the_mean_size": 9.4, "mean_absolute_difference_in_changes_between_members_as_percent_of_their_mean_size": 72.7}, "rev-vdW-DF2 against r²SCAN+rVV10": {"on_each_member's_sign": {"agree": 3, "disagree": 0}, "on_each_pair's_order": {"agree": 2, "disagree": 0, "too_close_to_tell": 1}, "mean_difference": 0.0133, "mean_absolute_difference_as_percent_of_the_mean_size": 1.3, "mean_absolute_difference_in_changes_between_members_as_percent_of_their_mean_size": 36.4}, "CCSD(T) on a cluster against r²SCAN+rVV10": {"on_each_member's_sign": {"agree": 3, "disagree": 0}, "on_each_pair's_order": {"agree": 2, "disagree": 0, "too_close_to_tell": 1}, "mean_difference": 0.343, "mean_absolute_difference_as_percent_of_the_mean_size": 22.4, "mean_absolute_difference_in_changes_between_members_as_percent_of_their_mean_size": 36.4}, "RPBE against r²SCAN+rVV10": {"on_each_member's_sign": {"agree": 3, "disagree": 0}, "on_each_pair's_order": {"agree": 2, "disagree": 0, "too_close_to_tell": 1}, "mean_difference": 0.497, "mean_absolute_difference_as_percent_of_the_mean_size": 32.5, "mean_absolute_difference_in_changes_between_members_as_percent_of_their_mean_size": 136.4}, "ωB97M-V on a cluster against r²SCAN+rVV10": {"on_each_member's_sign": {"agree": 3, "disagree": 0}, "on_each_pair's_order": {"agree": 3, "disagree": 0}, "mean_difference": 0.207, "mean_absolute_difference_as_percent_of_the_mean_size": 13.5, "mean_absolute_difference_in_changes_between_members_as_percent_of_their_mean_size": 27.3}}}, {"quantity": "the adsorption energy, in eV", "methods_and_checks": ["Plane-wave PAW DFT on slabs in VASP 6.6.1, with no zero-point terms. A learned potential proposed the structures, r²SCAN+rVV10 converged them, and any other method is a single point on those. Where 17 saddles from the same search were set against experiments, mostly for small molecules on silicon and metals, r²SCAN+rVV10's energy from the gas was off by 0.38 eV on average (70% of their mean size), and too low in 16. Against seven measured activation energies of eliminations from silanes, halodisilanes and germanes in the gas, r²SCAN+rVV10 with zero-point terms was off by 0.18 eV on average (8%), and missed our mark on the changes between like reactions (0.28 eV off, or about 100% of their mean size). On those molecules ωB97M-V (7%) and CCSD(T) (5%) met our marks. The highest step of one atom's removal didn't predict the measured activation energies of eight whole etches of Si and SiO₂, and missed our mark. Three of those, all by halogens or their atoms, had a stage for which no path to a stable product was found, and the other five were off by 0.8 eV on average (about 80%). These checks, and any counts of repeated searches, are from calculations in our DFT code, another code. The quickest 26 of 28 steps that were searched afresh in both codes had the same sort of outcome, though in one a search found only a part of the path. Their r²SCAN+rVV10 barriers and other energies differed by a mean 0.018 eV (under 2%), and by at most 0.05 eV but for two reaction energies (0.13 and 0.28 eV), whose searches probably found different products. The other 2 weren't compared. RPBE has no dispersion term, so can put a state that dispersion binds, as it does a large adsorbed molecule, far too high. The methods' agreement is therefore also counted without it. A value “on a cluster” is a hybrid's on the slab, corrected to the named method on a cluster that is cut from it, and so isn't independent of that hybrid's."], "members": [{"member": "HCl", "r²SCAN+rVV10": -0.48, "CCSD(T) on a cluster": -0.46, "HSE06-D3(BJ)": -0.47, "rev-vdW-DF2": -0.44, "RPBE": -0.11, "ωB97M-V on a cluster": -0.46}, {"member": "HF", "r²SCAN+rVV10": -0.63, "CCSD(T) on a cluster": -0.58, "HSE06-D3(BJ)": -0.59, "rev-vdW-DF2": -0.57, "RPBE": -0.3, "ωB97M-V on a cluster": -0.6}, {"member": "H₂O", "r²SCAN+rVV10": -0.72, "CCSD(T) on a cluster": -0.7, "HSE06-D3(BJ)": -0.71, "rev-vdW-DF2": -0.66, "RPBE": -0.38, "ωB97M-V on a cluster": -0.71}], "agreement": {"margin": 0.03, "all methods but CCSD(T) on a cluster and RPBE and ωB97M-V on a cluster": {"on_each_member's_sign": {"agree": 3, "disagree": 0}, "on_each_pair's_order": {"agree": 3, "disagree": 0}}, "all methods": {"on_each_member's_sign": {"agree": 3, "disagree": 0}, "on_each_pair's_order": {"agree": 3, "disagree": 0}}, "HSE06-D3(BJ) against r²SCAN+rVV10": {"on_each_member's_sign": {"agree": 3, "disagree": 0}, "on_each_pair's_order": {"agree": 3, "disagree": 0}, "mean_difference": 0.02, "mean_absolute_difference_as_percent_of_the_mean_size": 3.3, "mean_absolute_difference_in_changes_between_members_as_percent_of_their_mean_size": 12.5}, "rev-vdW-DF2 against r²SCAN+rVV10": {"on_each_member's_sign": {"agree": 3, "disagree": 0}, "on_each_pair's_order": {"agree": 3, "disagree": 0}, "mean_difference": 0.0533, "mean_absolute_difference_as_percent_of_the_mean_size": 8.7, "mean_absolute_difference_in_changes_between_members_as_percent_of_their_mean_size": 8.3}, "CCSD(T) on a cluster against r²SCAN+rVV10": {"on_each_member's_sign": {"agree": 3, "disagree": 0}, "on_each_pair's_order": {"agree": 3, "disagree": 0}, "mean_difference": 0.03, "mean_absolute_difference_as_percent_of_the_mean_size": 4.9, "mean_absolute_difference_in_changes_between_members_as_percent_of_their_mean_size": 12.5}, "RPBE against r²SCAN+rVV10": {"on_each_member's_sign": {"agree": 3, "disagree": 0}, "on_each_pair's_order": {"agree": 3, "disagree": 0}, "mean_difference": 0.347, "mean_absolute_difference_as_percent_of_the_mean_size": 56.8, "mean_absolute_difference_in_changes_between_members_as_percent_of_their_mean_size": 16.7}, "ωB97M-V on a cluster against r²SCAN+rVV10": {"on_each_member's_sign": {"agree": 3, "disagree": 0}, "on_each_pair's_order": {"agree": 3, "disagree": 0}, "mean_difference": 0.02, "mean_absolute_difference_as_percent_of_the_mean_size": 3.3, "mean_absolute_difference_in_changes_between_members_as_percent_of_their_mean_size": 8.3}}}, {"quantity": "the reaction energy, in eV", "methods_and_checks": ["Plane-wave PAW DFT on slabs in VASP 6.6.1, with no zero-point terms. A learned potential proposed the structures, r²SCAN+rVV10 converged them, and any other method is a single point on those. Where 17 saddles from the same search were set against experiments, mostly for small molecules on silicon and metals, r²SCAN+rVV10's energy from the gas was off by 0.38 eV on average (70% of their mean size), and too low in 16. Against seven measured activation energies of eliminations from silanes, halodisilanes and germanes in the gas, r²SCAN+rVV10 with zero-point terms was off by 0.18 eV on average (8%), and missed our mark on the changes between like reactions (0.28 eV off, or about 100% of their mean size). On those molecules ωB97M-V (7%) and CCSD(T) (5%) met our marks. The highest step of one atom's removal didn't predict the measured activation energies of eight whole etches of Si and SiO₂, and missed our mark. Three of those, all by halogens or their atoms, had a stage for which no path to a stable product was found, and the other five were off by 0.8 eV on average (about 80%). These checks, and any counts of repeated searches, are from calculations in our DFT code, another code. The quickest 26 of 28 steps that were searched afresh in both codes had the same sort of outcome, though in one a search found only a part of the path. Their r²SCAN+rVV10 barriers and other energies differed by a mean 0.018 eV (under 2%), and by at most 0.05 eV but for two reaction energies (0.13 and 0.28 eV), whose searches probably found different products. The other 2 weren't compared. RPBE has no dispersion term, so can put a state that dispersion binds, as it does a large adsorbed molecule, far too high. The methods' agreement is therefore also counted without it. A value “on a cluster” is a hybrid's on the slab, corrected to the named method on a cluster that is cut from it, and so isn't independent of that hybrid's."], "members": [{"member": "HCl", "note": "It's to the lowest product found. The path's own is -0.87 eV in r²SCAN+rVV10.", "r²SCAN+rVV10": -0.98, "HSE06-D3(BJ)": -0.94, "rev-vdW-DF2": -0.9, "RPBE": -0.91}, {"member": "HF", "note": "It's to the lowest product found. The path's own is -1.41 eV in r²SCAN+rVV10.", "r²SCAN+rVV10": -1.51, "HSE06-D3(BJ)": -1.37, "rev-vdW-DF2": -1.37, "RPBE": -1.49}, {"member": "H₂O", "r²SCAN+rVV10": -1.19, "CCSD(T) on a cluster": -1.15, "HSE06-D3(BJ)": -1.07, "rev-vdW-DF2": -1.08, "RPBE": -1.06, "ωB97M-V on a cluster": -1.12}], "agreement": {"margin": 0.03, "all methods but RPBE and CCSD(T) on a cluster and ωB97M-V on a cluster": {"on_each_member's_sign": {"agree": 3, "disagree": 0}, "on_each_pair's_order": {"agree": 3, "disagree": 0}}, "all methods": {"on_each_member's_sign": {"agree": 3, "disagree": 0}, "on_each_pair's_order": {"agree": 3, "disagree": 0}}, "HSE06-D3(BJ) against r²SCAN+rVV10": {"on_each_member's_sign": {"agree": 3, "disagree": 0}, "on_each_pair's_order": {"agree": 3, "disagree": 0}, "mean_difference": 0.1, "mean_absolute_difference_as_percent_of_the_mean_size": 8.2, "mean_absolute_difference_in_changes_between_members_as_percent_of_their_mean_size": 18.9}, "rev-vdW-DF2 against r²SCAN+rVV10": {"on_each_member's_sign": {"agree": 3, "disagree": 0}, "on_each_pair's_order": {"agree": 3, "disagree": 0}, "mean_difference": 0.11, "mean_absolute_difference_as_percent_of_the_mean_size": 9.0, "mean_absolute_difference_in_changes_between_members_as_percent_of_their_mean_size": 11.3}, "RPBE against r²SCAN+rVV10": {"on_each_member's_sign": {"agree": 3, "disagree": 0}, "on_each_pair's_order": {"agree": 3, "disagree": 0}, "mean_difference": 0.0733, "mean_absolute_difference_as_percent_of_the_mean_size": 6.0, "mean_absolute_difference_in_changes_between_members_as_percent_of_their_mean_size": 20.8}}}]}